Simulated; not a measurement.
{"formula": "Mn(SO4)Cl", "space_group": "C2/c", "property": "refractive index and optical absorption", "method": {"name": "r²SCAN+U by independent particles, moved to HSE06's gap, without excitons, local fields, phonons or spin–orbit coupling", "program": "dft", "known_error": "We have no test on magnets, and in our tests on 54 other crystals with direct gaps over 1.2 eV, it missed the refractive index measured below the gap by 3% on average."}, "notes": ["In a magnet one shift for all transitions is crude, and those within an ion's own shell, which colour many such crystals, are missing.", "The onsets share the error of HSE06's gap. In our tests on 44 magnetic insulators of 3d metals, HSE06 missed the measured gap, mostly an edge of absorption, by 0.7 eV on average, and was usually too wide.", "The remaining notes are on the crystal's structure and ground state.", "In our tests on oxides, the gap in r²SCAN with a U missed measured ones by 0.5 eV on average, and was about as often too wide as too narrow.", "r²SCAN+U can choose the wrong magnetic order, or give one to a crystal that really has none."], "values": {"refractive_index_at_long_wavelengths": 1.92, "electronic_permittivity": 3.7, "refractive_index_at_589_nm": 2.04, "refractive_index_at_589_nm_by_polarisation": {"at 24° from a": 1.74, "along b": 2.11, "at 51° from c": 2.24}, "birefringence_at_long_wavelengths": 0.376, "birefringence_at_589_nm": 0.504, "abbe_number": null, "onset_of_direct_absorption_at_1_per_μm_eV": 2.66, "onset_above_band_gap_eV": 0.08, "onset_of_direct_absorption_at_10_per_μm_eV": 3.11, "direct_absorption_at_589_nm_per_μm": 0, "efficiency_of_an_ideal_solar_cell_0.5_μm_thick_by_direct_absorption_percent": 8.9}, "structure": {"cell": {"a": 7.58, "b": 7.651, "c": 7.665, "beta": 116.69}, "sites": [["Mn", "4c", 0.25, 0.25, 0], ["S", "4e", 0, 0.0732, 0.25], ["Cl", "4e", 0, 0.591, 0.25], ["O", "8f", 0.0318, 0.1784, 0.1087], ["O", "8f", 0.1787, 0.0417, 0.8493]], "relaxed_in": "r²SCAN+U (U = 1.7 eV on Mn)", "starting_structure": "a calculated one, made by putting other elements into a structure from the Materials Project or the Crystallography Open Database and relaxing it with the learned potential PET-OMat"}, "ground_state": {"method": "r²SCAN+U", "program": "dft", "energy_above_hull_meV_per_atom": 14, "magnetic_order": "antiferromagnetic"}, "notes_on_the_results": {"notes": ["Every transition is moved up by 1.28 eV, which makes the least direct gap 2.59 eV, as in HSE06. That is also its band gap, to within 0.02 eV.", "The transition across r²SCAN+U's least direct gap is forbidden or nearly so: its Kane energy 2|p|²/m is under 0.01 eV. The first transition at that point whose mean Kane energy is 1 eV or more lies 2.75 eV higher.", "Some polarisation reaches 1 per μm at 2.63 eV, and at 2.98 eV all of them do, a spread of 0.35 eV. The first polarisation lies at 53° from a and the last at 15° from a, 57° apart.", "Up to 10 eV, the mean ε₂, smoothed by 0.1 eV, has peaks of 3.2 at 3.6 eV, 2.4 at 4.5 eV, 2.3 at 6.1 eV and 0.98 at 8.2 eV.", "The mean index rises by 0.1472 from 656 to 486 nm, for an Abbe number of 7.1, which doesn't count, since the crystal absorbs at or near those wavelengths.", "Sunlight (AM1.5G) offers 5.3 mA/cm² above the band gap of 2.58 eV, of which a film 500 nm thick on a mirror, with no reflection at its front, absorbs 4.2. With only the radiative loss of a perfect absorber with that gap, a film's efficiency would be 8.9%."]}, "run_times": {"this_property": ["HSE06 single point with band energies (28 atoms, 24 k-points, bands at 4 k-points, spin-polarised): 69 s on 16 vCPUs (Intel Xeon).", "r²SCAN+U single point with independent-particle optics (28 atoms, 90 k-points, 209 bands, k·p interpolation between the k-points, spin-polarised): 2.0 min on 16 vCPUs (Intel Xeon).", "r²SCAN+U single point with independent-particle optics (28 atoms, 90 k-points, 1 k-point for the optics, 56 empty bands, spin-polarised): 83 s on 16 vCPUs (Intel Xeon).", "Together these used 73 vCPU-minutes."]}}